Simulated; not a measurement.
{"formula": "TbInO3", "space_group": "P6_3cm", "property": "relaxed structure and ground state", "method": {"name": "B3LYP", "program": "our DFT code", "in_general": "The crystal is relaxed with density functional theory in our DFT code, a plane-wave PAW code, using B3LYP, a hybrid functional that was fitted to molecules, with a fifth of exact exchange, with spin. DFT starts from a learned potential's guess (PET-MAD or PET-OMat) where that lies near the starting structure, and from the starting structure too where the guess goes far. A few collinear magnetic orders are tried wherever a moment survives, and the relaxation keeps the starting symmetry unless such an order lowers it. All this is at 0 K, for perfectly ordered crystals, without zero-point energy, spin–orbit coupling, a Hubbard U or long-range dispersion forces. Here r²SCAN relaxes each crystal first and searches its magnetic orders. B3LYP then relaxes it again on a coarser k-mesh, and its energy is corrected to the usual mesh by the change that r²SCAN shows between the two. In HSE06, where we tested it, that leaves an error of about 2 meV per atom in an insulator, and up to 20 in a metal. Where both functionals give a crystal no moments and a gap of over 0.15 eV, and r²SCAN shows that the coarser mesh displaces its structure, that is corrected in the same way.", "caveats": ["Holding 4f in the core can leave false steps in formation energy against La and Lu, which keep it in the valence. We haven't measured them in B3LYP. A frozen 4f shell overstates the lanthanides' contraction. In our r²SCAN tests against measured cells, insulators' volumes were typically 2% too large with Pr or Nd and 1 to 2% too small with Dy to Tm, against 0.5% too large with Y, La or Lu.", "Tb's filled 4f level can really lie above the anions' bands, and narrow the gap greatly. Tb₂O₃'s measured optical gap is 3.8 eV (quoted by Gillen et al., arXiv:1208.0503), while in our test HSE06 gave 5.1 with that shell frozen.", "Our PAW files hold the 4f electrons of Tb in the core, as those of a trivalent ion, so its 4f moments and levels are left out unless a method treats that shell by name."]}, "notes": ["Tb is calculated as trivalent, with its 4f electrons held in the core, so their moment and levels are left out. Its PAW file is pslibrary's, regenerated by Quantum ESPRESSO 7.5's atomic code with an added f projector that was set by agreement with VASP."], "structure": {"cell": {"a": 6.372, "c": 12.371}, "sites": [["Tb", "2a", 0, 0, 0], ["Tb", "4b", "1/3", "2/3", 0.0357], ["In", "6c", 0.3335, 0, 0.2702], ["O", "2a", 0, 0, 0.3013], ["O", "4b", "1/3", "2/3", 0.243], ["O", "6c", 0.3068, 0, 0.0996], ["O", "6c", 0.3612, 0, 0.439]], "relaxed_in": "B3LYP", "starting_structure": "a measured one from the Crystallography Open Database", "before_relaxation": {"space_group": "P6_3cm", "cell": {"a": 6.309, "c": 12.307}, "sites": [["Tb", "2a", 0, 0, 0], ["Tb", "4b", "1/3", "2/3", 0.0321], ["In", "6c", 0.334, 0, 0.2688], ["O", "2a", 0, 0, 0.3], ["O", "4b", "1/3", "2/3", 0.246], ["O", "6c", 0.317, 0, 0.1001], ["O", "6c", 0.3654, 0, 0.4367]]}}, "values": {"volume_Å3_per_atom": 14.5, "density_g_per_cm3": 7.37, "formation_energy_eV_per_atom": -2.794, "band_gap_eV": 3.78, "least_direct_gap_eV": 4.01, "magnetic_order_without_4f_moments": "none"}, "measured": ["Measured at an unlisted temperature: a = 6.309 Å and c = 12.307 Å (Min et al., Crystals, 2023; COD 1568586). The relaxed volume is 2.5% larger. In the measured cell, the relaxed fractional coordinates put every atom within 0.07 Å of its measured place."], "notes_on_the_results": {"notes": ["Relaxed TbInO₃: space group P6_3cm, 30 atoms in the primitive cell, 14.50 Å³ per atom, 7.37 g/cm³", "Neighbours: Tb1 and Tb2 have 7 O at 2.31 to 2.56 Å. In has 5 O at 2.10 to 2.16 Å [InO₅ trigonal bipyramid]. O1 and O2 have 3 In at 2.15 to 2.16 Å and 1 Tb at 2.46 to 2.56 Å. O3 and O4 have 1 In at 2.10 to 2.12 Å and 3 Tb at 2.31 to 2.42 Å. The shortest Tb–In distance is 3.55 Å, In–In 3.68 Å and Tb–Tb 3.68 Å.", "Formation energy: −2.794 eV per atom, from hcp Tb (space group P6_3/mmc, with weak ferromagnetic 5d moments in B3LYP), tetragonal In (space group I4/mmm) and O₂ molecules.", "Holding 4f in the core can leave false steps in formation energy against La and Lu, which keep it in the valence. We haven't measured them in B3LYP. A frozen 4f shell overstates the lanthanides' contraction. In our r²SCAN tests against measured cells, insulators' volumes were typically 2% too large with Pr or Nd and 1 to 2% too small with Dy to Tm, against 0.5% too large with Y, La or Lu. Tb's filled 4f level can really lie above the anions' bands, and narrow the gap greatly. Tb₂O₃'s measured optical gap is 3.8 eV (quoted by Gillen et al., arXiv:1208.0503), while in our test HSE06 gave 5.1 with that shell frozen.", "Magnetism: no moments. Tb's 4f moment is left out, since its 4f electrons are held in the core.", "r²SCAN had relaxed the crystal to 14.12 Å³ per atom.", "Band gap (B3LYP): 3.78 eV, indirect, from a point near k = (0.38, 0, 0) to Γ. The least direct gap is 4.01 eV, at Γ. On this structure r²SCAN's gap is 2.51 eV, and its least direct gap is 2.69 eV. Here k is in the reciprocal axes of the conventional cell."]}, "run_times": {"this_calculation": ["The learned potential PET-OMat, first guess at the structure, which DFT may not use (30 atoms): 9 s on 4 vCPUs (AMD EPYC).", "Our DFT code, r²SCAN single point, 4 runs (30 atoms): from 11 s (18 k-points) to 27 s (108 k-points) on 4 vCPUs (AMD EPYC), summing to 82 s.", "Our DFT code, r²SCAN relaxation (30 atoms, 32 k-points, 5 steps): 8 s on 16 vCPUs (AMD EPYC).", "Our DFT code, B3LYP relaxation (30 atoms, 18 k-points, 5 steps): 6.6 min on 16 vCPUs (AMD EPYC).", "Our DFT code, r²SCAN single point with band energies (30 atoms, 32 k-points, bands at 40 k-points): 17 s on 16 vCPUs (AMD EPYC).", "Our DFT code, r²SCAN single point with band energies (30 atoms, 32 k-points, bands at 13 k-points): 35 s on 4 vCPUs (AMD EPYC).", "Our DFT code, B3LYP single point with band energies (30 atoms, 32 k-points, bands at 1 k-point): 4.5 min on 16 vCPUs (Intel Xeon).", "Together these used 3.2 vCPU-hours."]}}